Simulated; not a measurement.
{"formula": "Ag5AlCl8", "space_group": "I-4m2", "property": "electric field gradients and quadrupole couplings", "method": {"name": "r²SCAN+rVV10", "program": "dft", "known_error": "In our tests on 74 crystals, 83 quadrupole couplings of various elements lay typically 10% from the measured ones, and within 25% four times in five, though small ones can be far off."}, "notes": ["The gradients are for atoms at rest. Vzz is the tensor's principal value of largest size. A coupling is the size of eQVzz/h, for the isotope's tabulated quadrupole moment Q (Stone, IAEA, INDC(NDS)-0833, 2021). A site's number counts its element's sites in the structure's order.", "The remaining notes are on the crystal's structure and ground state.", "r²SCAN+rVV10 puts Cu's and Ag's filled d levels too high, so such a compound's gap is typically 1 to 2 eV too narrow, and can close."], "structure": {"cell": {"a": 8.053, "c": 11.951}, "sites": [["Ag", "2a", 0, 0, 0], ["Ag", "8h", 0.3169, 0.8169, 0.25], ["Al", "2c", 0, 0.5, 0.25], ["Cl", "8i", 0.2851, 0, 0.0864], ["Cl", "8i", 0.2719, 0, 0.6549]], "relaxed_in": "r²SCAN+rVV10", "starting_structure": "a calculated one from the Alexandria database"}, "values": {"sites": {"Ag1": {"Vzz_1e21_V_per_m2": 6.85, "asymmetry": 0.0}, "Ag2": {"Vzz_1e21_V_per_m2": -11.5, "asymmetry": 0.68}, "Al": {"Vzz_1e21_V_per_m2": 0.99, "asymmetry": 0.0, "isotope": "27Al", "quadrupole_coupling_size_MHz": 3.5, "highest_NQR_line_MHz": 1.05}, "Cl1": {"Vzz_1e21_V_per_m2": 8.81, "asymmetry": 0.45, "Vzz_axis": "at 38° to its shortest bond (to Ag)", "isotope": "35Cl", "quadrupole_coupling_size_MHz": 17.4, "highest_NQR_line_MHz": 8.99}, "Cl2": {"Vzz_1e21_V_per_m2": 9.78, "asymmetry": 0.47, "Vzz_axis": "towards a neighbouring Al", "isotope": "35Cl", "quadrupole_coupling_size_MHz": 19.3, "highest_NQR_line_MHz": 10.0}}}, "ground_state": {"method": "r²SCAN+rVV10", "program": "dft", "energy_above_hull_meV_per_atom": 102, "magnetic_order": "none"}, "notes_on_the_results": {"notes": ["By Löwdin's projections, Cl1's p orbital along the axis of Vzz holds 1.77 electrons, and the two across it 1.89 each on average; Cl2's p orbital along the axis of Vzz holds 1.71 electrons, and the two across it 1.89 each on average. These counts move charge from anions to cations, so they compare only between sites with like neighbours, and to about 0.03 electron. In our tests an imbalance of under 0.2 electron followed the gradient poorly."]}, "run_times": {"this_property": ["r²SCAN+rVV10 single point with electric field gradients (14 atoms, 5×5×5 k-mesh): 51 s on 4 vCPUs (Intel Xeon).", "r²SCAN+rVV10 single point (14 atoms, 5×5×5 k-mesh): 54 s on 4 vCPUs (Intel Xeon).", "Together these used 7.0 vCPU-minutes."]}}